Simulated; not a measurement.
{"formula": "CoBiSb", "space_group": "Pmn2_1", "property": "band gap", "method": {"name": "HSE06, without phonons or spin–orbit coupling, but for the values that name the coupling", "program": "dft", "known_error": "In our tests HSE06 closed several narrow gaps, of up to 0.3 eV, and an optical one of 0.75 eV. A zero can also be false where the real crystal has a lower symmetry."}, "notes": ["The remaining notes are on the crystal's structure and ground state.", "r²SCAN puts the magnetic metals Cr, Fe and Co too low in energy beside many of their compounds, so one that has been made can seem unstable, most of all where that element is among its competing phases."], "values": {"band_gap_eV": 0.0, "band_gap_with_spin_orbit_eV": 0.0}, "structure": {"cell": {"a": 3.489, "b": 5.664, "c": 6.52}, "sites": [["Co", "2a", 0, 0.2325, 0], ["Bi", "2a", 0, 0.4529, 0.358], ["Sb", "2a", 0, 0.0433, 0.6469]], "relaxed_in": "r²SCAN", "starting_structure": "a calculated one from the Alexandria database"}, "ground_state": {"method": "r²SCAN", "program": "dft", "energy_above_hull_meV_per_atom": 136, "band_gap_eV": 0.0, "band_gap_with_spin_orbit_eV": 0.0, "magnetic_order": "none"}, "notes_on_the_results": {"notes": ["When HSE06 is made self-consistent with spin–orbit coupling, there is still no gap."]}, "run_times": {"this_property": ["HSE06 single point with band energies (6 atoms, 128 k-points, bands at 6 k-points): 18 s on 16 vCPUs (AMD EPYC).", "r²SCAN+SOC single point with band energies (6 atoms, 224 k-points, with a search for the band edges over many further k-points): 12 s on 16 vCPUs (AMD EPYC).", "HSE06+SOC single point with band energies (6 atoms, 128 k-points, bands at 2 k-points): 3.5 min on 16 vCPUs (AMD EPYC).", "Together these used 63 vCPU-minutes."]}}